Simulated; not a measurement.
{"formula": "CsSnI3", "space_group": "Pnma", "property": "an insulator's quasiparticle gap, as photoemission measures it", "method": {"name": "G₀W₀, starting from the crystal as relaxed in r²SCAN+rVV10", "program": "dft", "settings": {"start": "HSE06"}, "as_run": ["G₀W₀ from HSE06, by the DFT code, on the structure that r²SCAN+rVV10 relaxed in the DFT code, with the screening's full dependence on frequency and without spin–orbit coupling or phonons."], "by_quantity": ["band gap, least direct gap: G₀W₀ from HSE06"], "in_general": "One step of many-body perturbation theory corrects a starting functional's band edges for screened exchange and correlation. Excitons, phonons and spin–orbit coupling, which usually lower absorption edges, are left out. Started from r²SCAN it averaged 0.1 eV above 24 simple solids' measured gaps, and started from HSE06 0.3, scattering by 0.2. From r²SCAN, shallow filled d levels left gaps too narrow, by 1.4 eV in CuCl and 0.5 in ZnO, probably partly because our basis is incomplete. The DFT code calculates the quasiparticle levels. Our own scripts extrapolate them in plane waves and k-points, interpolate the corrections onto the crystal's denser bands, and for heavy atoms may estimate spin–orbit coupling from its effect in r²SCAN.", "caveats": ["Two forms have this group. This is the yellow one, and the black perovskite is calculated apart."]}, "notes": ["G₀W₀ from HSE06, by the DFT code, on the structure that r²SCAN+rVV10 relaxed in the DFT code, with the screening's full dependence on frequency and without spin–orbit coupling or phonons."], "structure": {"cell": {"a": 10.393, "b": 4.711, "c": 17.707}, "sites": [["Cs", "4c", 0.0856, 0.25, 0.1694], ["Sn", "4c", 0.3442, 0.25, 0.9383], ["I", "4c", 0.204, 0.25, 0.791], ["I", "4c", 0.3349, 0.25, 0.4993], ["I", "4c", 0.4678, 0.25, 0.1183]], "relaxed_in": "r²SCAN+rVV10", "starting_structure": "a measured one from the Crystallography Open Database"}, "values": {"band_gap_by_G₀W₀_from_HSE06_in_eV": 3.48, "least_direct_gap_by_G₀W₀_from_HSE06_in_eV": 3.57, "excess_of_the_least_direct_gap_over_the_band_gap_by_G₀W₀_from_HSE06_in_eV": 0.09}, "notes_on_the_results": {"notes": ["Band gap by G₀W₀: 3.48 eV, indirect, from a point near k = (0, 0.17, 0) to the zone-boundary point k = (0.5, 0, 0). The least direct gap is 3.57 eV, at a point near k = (0.34, 0, 0). Here k is in the reciprocal axes of the conventional cell.", "In HSE06, G₀W₀'s two edge states lie 2.68 eV apart. With bare exact exchange in place of HSE06's exchange and correlation they would lie 7.4 eV apart, so screening takes back 4.0 eV. The quasiparticles' weights Z are 0.80 at the top and 0.81 at the bottom.", "Convergence: 20 k-points, with the screening and the empty bands cut off at 100 eV, give an unconverged 3.34 eV. Extrapolating the mesh, from 8 and 20 points, changes that by −0.01 eV. Extrapolating the basis, by runs with harder PAW files and cutoffs of up to 260 eV on a coarser mesh, from r²SCAN, and by a remainder that is fitted to higher cutoffs in small cells, changes it by +0.14 eV. The numerical error is about ±0.06 eV, mostly from the basis.", "Spin–orbit coupling narrows r²SCAN's gap by 0.15 eV."], "on_the_method": {"caveats": ["The numerical error is about ±0.06 eV, mostly from the basis."], "uncertainty_of_the_calculation": {"band gap": "0.06 eV"}}}, "run_times": {"this_calculation": ["G₀W₀@HSE06 quasiparticle energies with their ground state (20 atoms, 4 k-points, 2,117 bands, 100 eV screening cutoff): 1.8 min on 16 vCPUs (AMD EPYC).", "G₀W₀@HSE06 quasiparticle energies with their ground state, 2 runs (20 atoms, 2,117 bands, 100 eV screening cutoff): 2.8 min (8 k-points) and 6.2 min (20 k-points) on 60 vCPUs (AMD EPYC).", "G₀W₀@r²SCAN quasiparticle energies with their ground state, 2 runs (20 atoms, 2 k-points): 42 s (2,117 bands, 100 eV screening cutoff) and 86 s (2,282 bands, 105 eV screening cutoff) on 16 vCPUs.", "G₀W₀@r²SCAN quasiparticle energies with their ground state, 2 runs (20 atoms, 2 k-points): 4.5 min (4,336 bands, 165 eV screening cutoff) and 9.0 min (8,417 bands, 260 eV screening cutoff) on 60 vCPUs (AMD EPYC).", "r²SCAN+rVV10 single point with band energies (20 atoms, 12 k-points, bands at 2 k-points): 24 s on 4 vCPUs (Intel Xeon).", "r²SCAN+rVV10 single point with band energies (20 atoms, 12 k-points, bands at 8 k-points): 17 s on 16 vCPUs (Intel Xeon).", "r²SCAN single point, 2 runs (20 atoms): 14 s (12 k-points) and 76 s (48 k-points) on 4 vCPUs.", "r²SCAN single point with band energies, 2 runs (20 atoms, 12 k-points): 13 s (bands at 19 k-points) and 70 s (bands at 37 k-points) on 16 vCPUs.", "r²SCAN single point with band energies, 2 runs (20 atoms, 12 k-points): 26 s (bands at 5 k-points) and 30 s (bands at 7 k-points) on 4 vCPUs (Intel Xeon).", "r²SCAN+SOC single point with band energies (20 atoms, 12 k-points, with a search for the band edges over many further k-points): 33 s on 16 vCPUs (AMD EPYC).", "Together these used 24 vCPU-hours."]}}